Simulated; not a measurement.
{"formula": "KCr(SO4)2", "space_group": "P-3", "property": "vacancy", "of": {"defect": "Cr vacancy", "charge": 0}, "method": {"name": "r²SCAN+U (U = 1 eV on Cr) supercell, relaxed in a fixed cell", "program": "dft", "known_error": ""}, "notes": ["It is in a ferromagnetic supercell of 108 atoms that repeats every 11.5 Å.", "With a U, the energy of elemental Cr has a shift that is fitted to measured formation enthalpies.", "In the compound the chemical potential of Cr is at most its element's, and wherever it is lower, the vacancy costs less by as much.", "Only the neutral defect was calculated, though in a crystal with a gap a charged one may cost less.", "The remaining notes are on the crystal's structure and ground state.", "In our tests on oxides, the gap in r²SCAN with a U missed measured ones by 0.5 eV on average, and was about as often too wide as too narrow.", "r²SCAN+U can choose the wrong magnetic order, or give one to a crystal that really has none."], "caution": "The crystal's structure or ground state is in some doubt; see the notes after the results.", "structure": {"cell": {"a": 4.769, "c": 8.029}, "sites": [["K", "1a", 0, 0, 0], ["Cr", "1b", 0, 0, 0.5], ["S", "2d", "1/3", "2/3", 0.2898], ["O", "2d", "1/3", "2/3", 0.1093], ["O", "6g", 0.0594, 0.3561, 0.352]], "relaxed_in": "r²SCAN+U (U = 1 eV on Cr)", "starting_structure": "a calculated one from the Open Quantum Materials Database"}, "values": {"formation_energy_with_its_atom_put_in_its_element_eV": 10.55, "element_as": "Cr's fitted energy", "change_of_net_moment_muB": -6.0}, "ground_state": {"method": "r²SCAN+U", "program": "dft", "energy_above_hull_meV_per_atom": 0, "magnetic_order": "ferromagnetic", "kind_of_order_is_decided_in_this_method": false}, "notes_on_the_results": {"notes": ["Relaxing moves the nearest atoms: 6 O by 0.15 Å outwards.", "The crystal's gap in r²SCAN+U is 3.46 eV, and the vacancy leaves 6.0 empty states in it, about 3.1 eV above the valence band, and 3.0 empty states about 0.3 eV above the valence band. Further empty levels lie down to about 0.2 eV under the conduction band, and its filled levels lie up to about 0.2 eV above the valence band.", "If Cr's charge in the crystal is +3, as was assumed, its vacancy leaves three holes. A U can hold them on single atoms, so relaxations were started with them on chosen atoms, and with none chosen. In the lowest, they go partly to 3 Cr at 4.8 Å from the empty site. The moment within those atoms' spheres is 2.1 μB, against 2.4 in the crystal. Of the three starts, one ended in that state. The start on 2 Cr at 4.8 Å and 1 Cr at 8.0 Å ended with them partly on 2 Cr at 4.8 Å, at about the same energy. The start with none chosen ended with them on no single atom with a U, at about the same energy. No start put a lone hole on a single anion. Other placements may be lower.", "A learned potential (PET-OMat) gave DFT its first guess. It also pushed the atoms around this vacancy to look for other minima, and the lowest that it reached in that way led DFT to a higher form. Three further starting structures for DFT had a new bond between two of the vacancy's anions, or one anion moved into the empty site. Those gave no clearly lower form. Also relaxed: the same site from a pushed guess, 0.45 eV higher (its largest move is O's 1.28 Å, its shortest new contact is O–O at 1.46 Å and its highest filled level lies about 0.3 eV above the valence band); the same site from a starting structure with an anion in the empty site, 3.26 eV higher (its largest move is O's 2.52 Å and its shortest new contact is O–O at 2.14 Å).", "The remaining notes are on the crystal's structure and ground state.", "The magnetic order is undecided, since the lowest states are too close to rank with confidence."]}, "run_times": {"this_property": ["The learned potential PET-OMat, relaxations of a supercell with a vacancy (107 atoms, 1 defect position): 2.0 min on 16 vCPUs (Intel Xeon).", "r²SCAN+U relaxation in a fixed cell, 16 runs (4 k-points, spin-polarised): from 41 s (108 atoms, 6 steps) to 3.7 min (107 atoms, 17 steps) on 16 vCPUs, summing to 36 min.", "r²SCAN+U single point (12 atoms, 36 k-points, spin-polarised): 7 s on 4 vCPUs (AMD EPYC).", "r²SCAN+U single point, 2 runs (spin-polarised): 6 s (12 atoms, 243 k-points) and 80 s (107 atoms, 3×3×3 k-mesh) on 16 vCPUs (AMD EPYC).", "Together these used 10 vCPU-hours.", "Its runs, timed or not, include those on the perfect crystal, but not any shared ones behind its element's energy."]}}